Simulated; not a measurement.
{"formula": "Rh2AuZn3", "space_group": "P4/mmm", "property": "electric field gradients and quadrupole couplings", "method": {"name": "r²SCAN", "program": "dft", "known_error": "These runs use's own PAW data, which differ from the ground state's."}, "notes": ["The gradients are for atoms at rest. Vzz is the tensor's principal value of largest size. A coupling is the size of eQVzz/h, for the isotope's tabulated quadrupole moment Q (Stone, IAEA, INDC(NDS)-0833, 2021). A site's number counts its element's sites in the structure's order.", "Spin–orbit coupling is left out, which can move the gradients at and beside Au. In our tests it moved some heavy elements' by next to nothing, and Bi's in Bi₂Se₃ by over half."], "caution": "Some of these results are doubtful; see the notes after them.", "values": {"sites": {"Rh": {"Vzz_1e21_V_per_m2": 0.31, "asymmetry": 0.0}, "Au": {"Vzz_1e21_V_per_m2": -19.2, "asymmetry": 0.0, "Vzz_axis": "along c (towards a neighbouring Rh)", "isotope": "197Au", "quadrupole_coupling_size_MHz": 253, "highest_NQR_line_MHz": 127}, "Zn1": {"Vzz_1e21_V_per_m2": -0.17, "asymmetry": 0.0, "isotope": "67Zn", "quadrupole_coupling_size_MHz": 0.489, "highest_NQR_line_MHz": 0.147}, "Zn2": {"Vzz_1e21_V_per_m2": 1.95, "asymmetry": 0.0, "isotope": "67Zn", "quadrupole_coupling_size_MHz": 5.74, "highest_NQR_line_MHz": 1.72}}}, "structure": {"cell": {"a": 3.081, "c": 8.855}, "sites": [["Rh", "2g", 0, 0, 0.3356], ["Au", "1a", 0, 0, 0], ["Zn", "1d", 0.5, 0.5, 0.5], ["Zn", "2h", 0.5, 0.5, 0.1843]], "relaxed_in": "r²SCAN", "starting_structure": "a calculated one from the Alexandria database"}, "ground_state": {"method": "r²SCAN", "program": "dft", "energy_above_hull_meV_per_atom": 21, "magnetic_order": "none"}, "notes_on_the_results": {"notes": ["By Löwdin's projections in the DFT code, Au's d orbitals hold 9.78 electrons, and dxy + dx²−y² − (dxz + dyz)/2 − dz² is +0.02, with z along the axis of Vzz. These counts move charge from anions to cations, so they compare only between sites with like neighbours, and to about 0.03 electron. A positive imbalance makes Vzz more positive, but uneven p orbitals, which aren't counted, often outweigh it.", "The gradient at Au is less sure than the known error says. Those of linear gold(I) were 11 to 38% too small, and those of square-planar gold(III) up to 1.9 mm/s off, most of all where the measured one is near zero.", "At Rh, Zn1 and Zn2, a coarser mesh of k-points may change the gradient by up to a quarter, or by 0.04 × 10²¹ V/m² where it is small.", "The remaining notes are on the crystal's structure and ground state.", "The crystal lies 21 meV per atom above another structure of this formula, one built by analogy with a form of Rh₂AgZn₃, in space group Cmmm."]}, "run_times": {"this_property": ["r²SCAN single point with electric field gradients (6 atoms, 4,732 k-points): 58 s on 4 vCPUs (Intel Xeon).", "r²SCAN single point with electric field gradients on a coarser k-mesh as a check (6 atoms, 2,250 k-points): 25 s on 4 vCPUs (Intel Xeon).", "r²SCAN single point (6 atoms, 1,014 k-points): 24 s on 4 vCPUs (Intel Xeon).", "Together these used 7.1 vCPU-minutes."]}}